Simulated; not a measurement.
{"formula": "Ag2BrClF", "space_group": "C2/m", "property": "magnetic ground state among collinear orders", "method": {"name": "r²SCAN+rVV10", "program": "dft", "known_error": "On oxides and halides that come out as metals without a U in our tests, it told rightly whether a magnet has a net moment or is an antiferromagnet in 25 of 44, and gave moments to 32 of 38 that have no magnetic order. Its competing phases and elements may have used any of our builds. Put on one zero, their energies agreed within 0.13 meV per atom in nine of ten, but about one magnetic run in fifty ended in another state."}, "notes": ["The moments are spins alone, and a site's is that within a sphere whose radius is about 0.4 of its atom's shortest bond.", "A label such as Ag1 counts that element's sites, in the structure's order.", "Without a U, r²SCAN+rVV10 can turn an insulating oxide or halide with moments into a metal.", "r²SCAN+rVV10 can give a metal moments that are too large, or that the real one lacks, and can choose the wrong order."], "caution": "Some of these results are doubtful; see the notes after them.", "values": {"magnetic_order": "ferromagnetic", "kind_of_order_is_decided_in_this_method": false, "net_moment_μB_per_formula_unit": 1.0, "magnetisation_T": 0.11, "site_moments_μB": {"Ag1": 0.2, "Ag2": 0.27, "Br": 0.2, "Cl": 0.17, "F": 0.09}, "spin_polarisation_at_fermi_level_percent": -62, "whole_band_gap_of_the_insulating_spin_eV": 2.69, "list_of_orders": [{"order": "parallel spins", "energy_meV_per_magnetic_atom": 0}, {"order": "spins opposed in none of the Ag1–Ag2 pairs at 3.27 Å, all of the Ag2–Ag2 pairs at 3.53 Å, none of the Ag1–Ag1 pairs at 3.89 Å, all of the Ag2–Ag2 pairs at 5.04 Å and none of the Ag1–Ag2 pairs at 5.37 Å", "energy_meV_per_magnetic_atom": 1.8}, {"order": "spins opposed in none of the Ag1–Ag2 pairs at 3.27 Å, none of the Ag2–Ag2 pairs at 3.53 Å, all of the Ag1–Ag1 pairs at 3.89 Å, none of the Ag2–Ag2 pairs at 5.04 Å and all of the Ag1–Ag2 pairs at 5.37 Å", "energy_meV_per_magnetic_atom": 4.7}, {"order": "spins opposed in all of the Ag1–Ag2 pairs at 3.27 Å, none of the Ag2–Ag2 pairs at 3.53 Å, all of the Ag1–Ag1 pairs at 3.89 Å, all of the Ag2–Ag2 pairs at 5.04 Å and none of the Ag1–Ag2 pairs at 5.37 Å (0.2 μB on only half of the Ag)", "energy_meV_per_magnetic_atom": 7.8}]}, "structure": {"cell": {"a": 13.427, "b": 3.862, "c": 8.657, "beta": 107.12}, "sites": [["Ag", "4i", 0.1709, 0, 0.3079], ["Ag", "4i", 0.3524, 0, 0.1249], ["Br", "4i", 0.1763, 0, 0.6411], ["Cl", "4i", 0.4602, 0, 0.7669], ["F", "4i", 0.1785, 0, 0.0321]], "relaxed_in": "r²SCAN+rVV10", "starting_structure": "a calculated one from the Alexandria database"}, "ground_state": {"method": "r²SCAN+rVV10", "program": "dft", "energy_above_hull_meV_per_atom": 24}, "notes_on_the_results": {"notes": ["By their coarse meshes of k-points, the list's energies can be several meV off.", "The polarisation is averaged over about 0.1 eV, and is negative since it favours the minority spin.", "The crystal's strongest bonds, judged by their lengths, formed layers before its relaxation, and now form a three-dimensional network.", "The magnetic order is undecided, since the lowest states are too close to rank with confidence. One of them has opposed spins and no net moment, and the values are for another.", "This is the lowest state found from 31 collinear starts. The list's distances and energies, per Ag, are from rougher runs with fewer k-points, on the structure relaxed from parallel spins. With the full k-points, and relaxed only where that promised a gain, the best other state lies 1.2 meV per Ag higher. The list leaves out further states, from +6.6 up.", "It is a half-metal, with its gap in the majority spin. The polarisation's average reaches an edge of that gap, so the polarisation isn't a half-metal's 100% in the other spin, and the crystal may only be near one."]}}